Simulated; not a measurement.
{"property": "binding energies and charge levels of a defect pair", "host": "wurtzite GaN", "formula": "GaN", "space_group": "P6_3mc", "defect": "B on a site of Ga next to Sc on a site of Ga", "symbol": "B_Ga–Sc_Ga", "method": "The defects' values and the gaps are calculated by DFT, and not measured. The main ones are the hybrid HSE06's, with r²SCAN's beside them where those were obtained. The program is the DFT code, a plane-wave PAW code, at 420 eV, with one mean-value k-point in each supercell. In every functional the cell is held at r²SCAN's lattice, and the host's sites and the distances between them are r²SCAN's. At each charge r²SCAN relaxed many starts in the small cell (sites, bonds made or broken, spins and random moves), and the best of those in the main cell. HSE06 then relaxed the best few at the charges that might be stable, with further starts where a carrier might settle on one atom. Charged cells have Kumagai and Oba's correction (Phys. Rev. B 89, 195205), by our own code, with the static permittivity. Band edges are the perfect crystal's in the same functional, a hybrid's from a coarse mesh plus r²SCAN's change to a fine one, and they aren't shifted to the measured gap. As a check of the size, r²SCAN's lowest structures were relaxed again in the large cell. There is no spin–orbit coupling, dispersion term or vibrational energy. Each run's spin is collinear and fixed. Open shells with no net spin were tried only on dangling bonds in a covalent crystal, or where some moments had turned over by themselves. Holes on separate anions were mostly tried only with parallel spins, so their net spin is undecided.", "known_error": "Against 60 measured levels of pairs, most of them in Si and none a deep one in an oxide, this method's HSE06 missed by 0.09 eV on average and by at most 0.42, so close levels or spins may be in the wrong order, and 14 of the 60 came out metastable or at or beyond a band's edge. Against 18 measured binding energies HSE06 missed by 0.21 eV on average and by at most 0.74, nearly always binding too strongly. Other functionals' values weren't checked against measurements. Levels in wide-gap oxides and nitrides are probably less sure, since they move with the share of exact exchange. The large cell moved about 95% of r²SCAN's levels and bindings by 0.09 eV or less, though it tends to move a layered host's further. Searching 61 defects again, with three times the random moves, found a lower state in HSE06 for 5 of them, by 0.2 to 0.5 eV, and at 7 of 183 stable charges.", "definitions": "The two parts are nearest neighbours of their kinds of site, and an interstitial lies beside its partner or on an atom beside it. A binding energy is the separate parts' energy less the pair's, so it's positive where they attract. At a fixed charge the parts share it in the cheapest way that their counted states allow, which may leave a hole (h⁺) or an electron (e⁻) to the crystal. At a given Fermi level each has its own stable charge, and electrons come and go at that level. A neutral defect is the lowest of its neutral state and its charged ones with their carriers given to the crystal, at the band's edge or self-trapped. Each charge has the lowest sites, shape and spin that were found for it, so a level may join states on unlike sites. Levels are thermodynamic. Stable charges, structures and unlabelled values are HSE06's. A level at or just beyond an edge is of a localised state, and may lie inside the real gap, above all where HSE06's is too narrow. Another functional's values are for the same charges, from its own valence band, and may lie outside its own gap. They're left out where no such state was obtained in it, or its lowest isn't counted. A state isn't counted if a carrier has over 30% of its weight spread on the far half of the atoms, so shallow, hydrogen-like levels are missing, and such a donor or acceptor shows as charged across the gap. Nor is one in which the host breaks down at an extreme charge, by joining its anions with more holes than the parts bring or by further atoms leaving their sites, though most that have a milder charge's shape do count, as do most pairs with v_O at +2. Such states weren't searched in full. A state's energy is its cell's less the perfect cell's, with its electrons exchanged at the valence band's top and no reservoir for its atoms. Its nearest atoms are in Å from its middle. An atom's moment is the spin in its share of the cell, which can be a neighbour's dangling bond's. A small v is a vacancy.", "notes_with_values_in_HSE06_unless_they_name_another_method": [], "band_gap_eV": {"HSE06": 3.2, "r2SCAN": 2.35}, "binding_energies": {"at_fixed_charge": [{"reaction": "B_Ga(+1) + Sc_Ga(0) → B_Ga–Sc_Ga(+1)", "binding_eV": {"HSE06": 0.46, "r2SCAN": 0.47, "r2SCAN_in_the_large_cell": 0.5}}, {"reaction": "B_Ga(0) + Sc_Ga(0) → B_Ga–Sc_Ga(0)", "binding_eV": {"HSE06": 0.13, "r2SCAN": 0.14, "r2SCAN_in_the_large_cell": 0.12}}], "by_fermi_level_in_HSE06": [{"fermi_level": "the valence band's top", "reaction": "B_Ga(+1) + Sc_Ga(0) → B_Ga–Sc_Ga(+1)", "binding_eV": {"HSE06": 0.46}}, {"fermi_level": "mid-gap", "reaction": "B_Ga(0) + Sc_Ga(0) → B_Ga–Sc_Ga(0)", "binding_eV": {"HSE06": 0.13}}, {"fermi_level": "the conduction band's bottom", "reaction": "B_Ga(0) + Sc_Ga(0) → B_Ga–Sc_Ga(0)", "binding_eV": {"HSE06": 0.13}}], "between_neutral_defects_in_HSE06": {"binding_eV": {"HSE06": 0.13}, "with_their_carriers_in_the_crystal": []}, "further_apart_in_r2SCAN": {"charge": 0, "about": "Some pairings beyond nearest neighbours, on the nearest pair's kinds of site, each relaxed once at its spin, with no search. A negative energy means that it's bound more strongly.", "pairings": [{"sites_apart_Å": 4.5, "energy_above_the_nearest_pair_eV": {"r2SCAN": 0.13}}, {"sites_apart_Å": 4.5, "energy_above_the_nearest_pair_eV": {"r2SCAN": 0.14}}]}}, "stable_charges_in_HSE06": [1, 0], "charge_transition_levels": [{"transition": "(+1/0)", "above_valence_band_eV": {"HSE06": 0.38, "r2SCAN": -0.08, "r2SCAN_in_the_large_cell": -0.06}, "below_conduction_band_in_HSE06_eV": 2.82}], "parts_alone": {"B_Ga": {"stable_charges_in_HSE06": [1, 0], "charge_transition_levels": [{"transition": "(+1/0)", "above_valence_band_eV": {"HSE06": 0.04, "r2SCAN": -0.42, "r2SCAN_in_the_large_cell": -0.44}, "below_conduction_band_in_HSE06_eV": 3.15}]}, "Sc_Ga": {"stable_charges_in_HSE06": [0], "charge_transition_levels": []}}, "states": [{"method": "HSE06", "charge": 1, "stable_for_fermi_levels_eV": [0.0, 0.38], "net_spin_μB": 1, "structure": "One B lies 0.60 Å from a 4-fold site of Ga, with 3 N at 1.49 to 1.53 Å. One Sc lies on a 4-fold site of Ga, with 4 N at 2.04 to 2.16 Å. Those two atoms are 3.26 Å apart. Its largest moments, in μB, are 0.83 on N.", "energy_eV": {"HSE06": 5273.02}, "of_which_Kumagai_Oba_correction_eV": 0.117, "nearest_atoms": ["B 0.00 1.16 -1.15", "Sc 0.00 -1.16 1.15", "N 0.00 0.83 0.30", "N 1.33 1.45 -1.83", "N -1.33 1.46 -1.83", "N -1.67 -2.22 0.63", "N 1.67 -2.22 0.63", "N 0.00 -1.24 3.24", "N 0.00 -1.54 -2.00"], "next_state_found": {"method": "HSE06", "higher_by_eV": {"HSE06": 0.22}, "net_spin_μB": 1, "structure": "One B lies 0.54 Å from a 4-fold site of Ga, with 3 N at 1.50 to 1.55 Å. One Sc lies on a 4-fold site of Ga, with 4 N at 2.03 to 2.13 Å. Those two atoms are 3.19 Å apart. Its largest moments, in μB, are 0.82 on N."}}, {"method": "HSE06", "charge": 0, "stable_for_fermi_levels_eV": [0.38, 3.2], "net_spin_μB": 0, "structure": "One B lies on a 4-fold site of Ga, with 4 N at 1.62 to 1.72 Å. One Sc lies on a 4-fold site of Ga, with 4 N at 2.04 to 2.10 Å. Those two atoms are 3.08 Å apart.", "energy_eV": {"HSE06": 5273.396}, "of_which_Kumagai_Oba_correction_eV": 0, "nearest_atoms": ["B 0.00 0.93 -1.23", "Sc 0.00 -0.93 1.23", "N 0.00 0.99 0.38", "N 1.36 1.66 -1.81", "N -1.36 1.66 -1.80", "N 0.00 -0.72 -1.75", "N 1.68 -1.95 0.69", "N -1.68 -1.95 0.69", "N 0.00 -0.98 3.33"], "next_state_found": {"method": "HSE06", "higher_by_eV": {"HSE06": 0.09}, "net_spin_μB": 0, "structure": "One B lies on a 4-fold site of Ga, with 4 N at 1.62 to 1.68 Å. One Sc lies on a 4-fold site of Ga, with 4 N at 2.03 to 2.11 Å. Those two atoms are 3.16 Å apart."}}], "search": {"charges_tried": [-2, -1, 0, 1, 2], "r2SCAN_relaxations_in_the_small_cell": 251, "r2SCAN_relaxations_in_the_main_cell": 18, "HSE06_relaxations": 6}, "host_crystal": {"lattice": "relaxed in r²SCAN", "primitive_cell_Å": ["3.1830 0.0000 0.0000", "-1.5915 2.7566 0.0000", "0.0000 0.0000 5.1833"], "atoms_Å": ["Ga 0.0000 1.8377 0.0001", "Ga 1.5915 0.9189 2.5917", "N 0.0000 1.8377 1.9530", "N 1.5915 0.9189 4.5447"], "static_permittivity_in_r2SCAN_xx_yy_zz": [9.6, 9.6, 10.6], "supercells": {"small": {"atoms": 72, "nearest_image_Å": 9.9}, "main": {"atoms": 156, "nearest_image_Å": 12.6, "matrix": [[3, -1, 1], [-2, -3, 2], [1, -2, -2]], "k_point": [0.23, 0.27, 0.25]}, "large": {"atoms": 312, "nearest_image_Å": 16.4}}}, "run_times": ["search of many r²SCAN relaxations, four at a time, in the small cell, 7 runs (72 atoms): 620 to 1,003 s each on 16 vCPUs (AMD EPYC, Intel Xeon).", "r²SCAN relaxation, in the main cell, 23 runs: 49 to 171 s each on 8 vCPUs (AMD EPYC, Intel Xeon).", "HSE06 band edges, in the primitive cell (4 atoms): 11 s on 32 vCPUs (AMD EPYC).", "r²SCAN band edges, in the primitive cell, 2 runs (4 atoms): 6 to 9 s each on 32 vCPUs (AMD EPYC).", "HSE06 relaxation, in the main cell, 7 runs: 6 to 36 s each on one H100.", "r²SCAN relaxation, in the large cell: 58 s on 32 vCPUs (AMD EPYC).", "r²SCAN relaxation, in the large cell, 2 runs: 5 to 9 s each on one H100."]}